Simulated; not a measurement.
{"formula": "LiBiMnF6", "space_group": "P-31c", "property": "altermagnetism and spin splitting", "method": {"name": "r²SCAN+U (U = 1.7 eV on Mn)", "program": "dft", "known_error": "Its classing of a given order agreed with a second analysis for all 137 antiferromagnets in our tests, so it is as sure as the calculated order and structure."}, "notes": ["These values belong to the calculated collinear order, which may well not be the real one, and another order would have others.", "The values leave out spin–orbit coupling.", "The remaining notes are on the crystal's structure and ground state.", "In our tests on five chlorides and bromides, the gap in r²SCAN with a U was up to 1.5 eV too narrow. We have tested no fluoride, whose gap may be several eV too narrow.", "With spin–orbit coupling a gap in r²SCAN+U is usually too narrow, so it needn't be nearer the real one than the gap without.", "r²SCAN+U can choose the wrong magnetic order, or give one to a crystal that really has none."], "caution": "The crystal's structure or ground state is in some doubt; see the notes after the results.", "structure": {"cell": {"a": 5.292, "c": 9.973}, "sites": [["Li", "2c", "1/3", "2/3", 0.25], ["Bi", "2b", 0, 0, 0], ["Mn", "2d", "2/3", "1/3", 0.25], ["F", "12i", 0.011, 0.3532, 0.1358]], "relaxed_in": "r²SCAN+U (U = 1.7 eV on Mn)", "starting_structure": "a calculated one from the Alexandria database"}, "values": {"is_altermagnet": false, "largest_spin_moment_within_a_sphere_μB": 4.25}, "ground_state": {"method": "r²SCAN+U", "program": "dft", "energy_above_hull_meV_per_atom": 33, "magnetic_order": "antiferromagnetic", "kind_of_order_is_decided_in_this_method": false}, "notes_on_the_results": {"notes": ["In the calculated order, spins are parallel out to 5.29 Å, and opposed in all of the Mn–Mn pairs at 5.85 Å and in all at 7.89 Å. The real crystal's pattern can be another.", "It isn't an altermagnet, since an inversion takes one spin's atoms to the other's, which makes the two spins' bands the same at every k-point. None of the orders that were searched is one.", "The remaining notes are on the crystal's structure and ground state.", "The magnetic order is undecided, since the lowest states are too close to rank with confidence.", "The gap depends on the order: in r²SCAN+U and on the same k-points, another state, with a net moment of 5.0 μB per formula unit, has a gap that is 0.25 eV narrower."]}}